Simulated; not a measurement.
{"formula": "C12H10N2O3", "space_group": "P-1", "property": "band gap", "method": {"name": "HSE06, without phonons or spin–orbit coupling, but for the values that name the coupling", "program": "dft", "known_error": ""}, "notes": ["HSE06's band edges were sought on its k-mesh, at points where the ground state's bands lie at or near their edges, and where its own levels pointed to a narrower gap. So a place that symmetry doesn't fix is usually taken from those bands, and is only rough.", "Coordinates of k are in the reciprocal axes of the conventional cell."], "values": {"band_gap_eV": 2.96, "gap_type": "indirect", "valence_top_at": "zone-boundary point k = (0, 0.5, 0)", "conduction_bottom_at": "near k = (0.17, 0.47, −0.42)", "least_direct_gap_eV": 3.0, "least_direct_gap_at": "near k = (0, 0.47, −0.25)", "band_gap_with_spin_orbit_eV": 2.96}, "structure": {"cell": {"a": 7.101, "b": 8.194, "c": 9.104, "alpha": 103.82, "beta": 97.72, "gamma": 95.49}, "sites": [["C", "2i", 0.07, 0.2613, 0.0055], ["C", "2i", 0.1168, 0.7068, 0.9649], ["C", "2i", 0.1636, 0.5754, 0.8521], ["C", "2i", 0.2249, 0.8627, 0.6034], ["C", "2i", 0.2318, 0.026, 0.5862], ["C", "2i", 0.2474, 0.7314, 0.4807], ["C", "2i", 0.2611, 0.0574, 0.4468], ["C", "2i", 0.2739, 0.7646, 0.3416], ["C", "2i", 0.2809, 0.9277, 0.3196], ["C", "2i", 0.3065, 0.9578, 0.1661], ["C", "2i", 0.363, 0.5936, 0.8644], ["C", "2i", 0.4352, 0.7354, 0.9844], ["H", "2i", 0.0617, 0.4793, 0.7702], ["H", "2i", 0.1852, 0.3559, 0.0823], ["H", "2i", 0.2022, 0.0358, 0.1322], ["H", "2i", 0.2013, 0.838, 0.7118], ["H", "2i", 0.2137, 0.1298, 0.6796], ["H", "2i", 0.244, 0.6027, 0.4931], ["H", "2i", 0.289, 0.6608, 0.2465], ["H", "2i", 0.4482, 0.0268, 0.1735], ["H", "2i", 0.4463, 0.5156, 0.7928], ["H", "2i", 0.4187, 0.207, 0.9683], ["O", "2i", 0.1091, 0.1427, 0.9078], ["O", "2i", 0.2269, 0.3372, 0.5482], ["O", "2i", 0.3179, 0.273, 0.327], ["N", "2i", 0.2688, 0.2338, 0.4399], ["N", "2i", 0.2871, 0.8036, 0.044]], "relaxed_in": "r²SCAN+rVV10", "starting_structure": "a measured one from the Crystallography Open Database"}, "ground_state": {"method": "r²SCAN+rVV10", "program": "dft", "energy_above_hull_meV_per_atom": 357, "band_gap_eV": 2.2, "magnetic_order": "none"}, "notes_on_the_results": {"notes": ["Spin–orbit coupling doesn't change the gap in r²SCAN on this structure, and so is taken not to change HSE06's.", "The remaining notes are on the crystal's structure and ground state.", "Its volume ends 5% smaller than in the measured structure from which it began. The calculation leaves out thermal and zero-point expansion."]}, "run_times": {"this_property": ["HSE06 single point with band energies (54 atoms, 24 k-points, bands at 6 k-points): 41 s on 32 vCPUs (Intel Xeon).", "r²SCAN single point, 2 runs (54 atoms): 10 s (24 k-points) and 34 s (96 k-points) on 16 vCPUs (Intel Xeon).", "r²SCAN single point with band energies, 3 runs (54 atoms, 24 k-points): from 16 s (bands at 15 k-points) to 24 s (bands at 93 k-points) on 16 vCPUs (Intel Xeon), summing to 58 s.", "r²SCAN+SOC single point with band energies (54 atoms, 24 k-points, with a search for the band edges over many further k-points): 24 s on 16 vCPUs (AMD EPYC).", "Together these used 55 vCPU-minutes.", "Of these, the runs added for a study of the band edges with spin–orbit coupling (methods run: r²SCAN, r²SCAN+SOC) used 34 vCPU-minutes.", "A calculation may also rest on runs that weren't added for it."]}}